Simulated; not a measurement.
{"series": "Core levels of the products of the adsorption of Hacac on α-cristobalite SiO₂(101)", "what_changes": "how the surface is ended", "about": "These values are gathered from the members' own records, and the series may have further members that aren't given here. A pair of members is compared in the methods that have both. The methods disagree on it if two put it in opposite orders, each by more than any stated margin, and it's otherwise too close to tell if one is within that margin. Signs are counted likewise. A percentage is null where the mean size is within the margin. Agreement between methods doesn't show that they're right.", "quantities": [{"quantity": "O 1s binding energy from the clean face's vacuum level, in eV", "methods_and_checks": ["Plane-wave PAW DFT in VASP 6.6.1, as the difference of total energies with and without a core hole, corrected on a surface for the hole's periodic images. Each functional takes the same structure, which r²SCAN+rVV10 in our DFT code relaxed, mostly from a learned potential's proposal. Each element's binding energies are tied to one measured line, so the functionals' agreement on their size shows little, and it's their changes between members that test them. The runs have a frozen core, and on our test molecules r²SCAN's 2p shifts of Al, Si, P and S were on average 6 to 7% larger than all-electron PySCF's, by up to 0.6 eV, and some metals' were off by as large a share or more. A small shift whose initial- and final-state parts nearly cancel can be off by a larger one. A member with unlike atoms of an element gives the sort that its note names. Unless the quantity names an element, that atom can be of another element from one member to the next, as the one that binds comes first. Outside metals each face has its own zero, its vacuum level, so a change of binding energy between faces includes that of their potentials, and spectra wouldn't show it as it stands. Members can differ in their site and coverage, and their own records have the known errors."], "members": [{"member": "α-cristobalite SiO₂(101) with 4.9 Si–CH₃ per nm²", "note": "1s of O in C5H8O2, bonded to C, and to Si of the surface; its sort is unchecked against measurements", "r²SCAN": 536.79, "HSE06": 536.77, "PBEsol": 536.86}, {"member": "α-cristobalite SiO₂(101) with 4.9 Si–H per nm²", "note": "1s of O in C5H9O2, bonded to C, and to Si of the surface; its sort is unchecked against measurements", "r²SCAN": 537.55, "HSE06": 537.53, "PBEsol": 537.62}, {"member": "α-cristobalite SiO₂(101) with 2.4 OSiMe₃ and 2.4 OH per nm²", "note": "1s of O in C5H8O2, bonded to C, and to Si of the surface; its sort is unchecked against measurements", "r²SCAN": 536.6, "HSE06": 536.57, "PBEsol": 536.68}], "agreement": {"margin": 0.1, "all methods": {"on_each_member's_sign": {"agree": 3, "disagree": 0}, "on_each_pair's_order": {"agree": 3, "disagree": 0}}, "HSE06 against r²SCAN": {"on_each_member's_sign": {"agree": 3, "disagree": 0}, "on_each_pair's_order": {"agree": 3, "disagree": 0}, "mean_difference": -0.0233, "mean_absolute_difference_as_percent_of_the_mean_size": 0.0, "mean_absolute_difference_in_changes_between_members_as_percent_of_their_mean_size": 1.1}, "PBEsol against r²SCAN": {"on_each_member's_sign": {"agree": 3, "disagree": 0}, "on_each_pair's_order": {"agree": 3, "disagree": 0}, "mean_difference": 0.0733, "mean_absolute_difference_as_percent_of_the_mean_size": 0.0, "mean_absolute_difference_in_changes_between_members_as_percent_of_their_mean_size": 1.1}}}, {"quantity": "shift from free Hacac's O bonded to C, in eV", "methods_and_checks": ["Plane-wave PAW DFT in VASP 6.6.1, as the difference of total energies with and without a core hole, corrected on a surface for the hole's periodic images. Each functional takes the same structure, which r²SCAN+rVV10 in our DFT code relaxed, mostly from a learned potential's proposal. Each element's binding energies are tied to one measured line, so the functionals' agreement on their size shows little, and it's their changes between members that test them. The runs have a frozen core, and on our test molecules r²SCAN's 2p shifts of Al, Si, P and S were on average 6 to 7% larger than all-electron PySCF's, by up to 0.6 eV, and some metals' were off by as large a share or more. A small shift whose initial- and final-state parts nearly cancel can be off by a larger one. A member with unlike atoms of an element gives the sort that its note names. Unless the quantity names an element, that atom can be of another element from one member to the next, as the one that binds comes first. Outside metals each face has its own zero, its vacuum level, so a change of binding energy between faces includes that of their potentials, and spectra wouldn't show it as it stands. Members can differ in their site and coverage, and their own records have the known errors."], "members": [{"member": "α-cristobalite SiO₂(101) with 4.9 Si–CH₃ per nm²", "note": "1s of O in C5H8O2, bonded to C, and to Si of the surface; counted from free Hacac's O bonded to C; its sort is unchecked against measurements", "HSE06": -0.41, "PBEsol": -0.47}, {"member": "α-cristobalite SiO₂(101) with 4.9 Si–H per nm²", "note": "1s of O in C5H9O2, bonded to C, and to Si of the surface; counted from free Hacac's O bonded to C; its sort is unchecked against measurements", "PBEsol": 0.29}, {"member": "α-cristobalite SiO₂(101) with 2.4 OSiMe₃ and 2.4 OH per nm²", "note": "1s of O in C5H8O2, bonded to C, and to Si of the surface; counted from free Hacac's O bonded to C; its sort is unchecked against measurements", "PBEsol": -0.65}]}, {"quantity": "C 1s binding energy from the clean face's vacuum level, in eV", "methods_and_checks": ["Plane-wave PAW DFT in VASP 6.6.1, as the difference of total energies with and without a core hole, corrected on a surface for the hole's periodic images. Each functional takes the same structure, which r²SCAN+rVV10 in our DFT code relaxed, mostly from a learned potential's proposal. Each element's binding energies are tied to one measured line, so the functionals' agreement on their size shows little, and it's their changes between members that test them. The runs have a frozen core, and on our test molecules r²SCAN's 2p shifts of Al, Si, P and S were on average 6 to 7% larger than all-electron PySCF's, by up to 0.6 eV, and some metals' were off by as large a share or more. A small shift whose initial- and final-state parts nearly cancel can be off by a larger one. A member with unlike atoms of an element gives the sort that its note names. Unless the quantity names an element, that atom can be of another element from one member to the next, as the one that binds comes first. Outside metals each face has its own zero, its vacuum level, so a change of binding energy between faces includes that of their potentials, and spectra wouldn't show it as it stands. Members can differ in their site and coverage, and their own records have the known errors."], "members": [{"member": "α-cristobalite SiO₂(101) with 4.9 Si–CH₃ per nm²", "note": "1s of C in C5H8O2, bonded to O and 2 C, and to C of the surface; its sort is unchecked against measurements", "r²SCAN": 291.65, "HSE06": 291.76, "PBEsol": 291.66}, {"member": "α-cristobalite SiO₂(101) with 4.9 Si–H per nm²", "note": "1s of C in C5H9O2, bonded to H, O and 2 C; its sort is unchecked against measurements", "r²SCAN": 291.97, "HSE06": 292.05, "PBEsol": 291.95}, {"member": "α-cristobalite SiO₂(101) with 2.4 OSiMe₃ and 2.4 OH per nm²", "note": "1s of C in C5H8O2, bonded to O and 2 C, and to C of the surface; its sort is unchecked against measurements", "r²SCAN": 291.49, "HSE06": 291.59, "PBEsol": 291.51}], "agreement": {"margin": 0.1, "all methods": {"on_each_member's_sign": {"agree": 3, "disagree": 0}, "on_each_pair's_order": {"agree": 3, "disagree": 0}}, "HSE06 against r²SCAN": {"on_each_member's_sign": {"agree": 3, "disagree": 0}, "on_each_pair's_order": {"agree": 3, "disagree": 0}, "mean_difference": 0.0967, "mean_absolute_difference_as_percent_of_the_mean_size": 0.0, "mean_absolute_difference_in_changes_between_members_as_percent_of_their_mean_size": 6.3}, "PBEsol against r²SCAN": {"on_each_member's_sign": {"agree": 3, "disagree": 0}, "on_each_pair's_order": {"agree": 3, "disagree": 0}, "mean_difference": 0.00333, "mean_absolute_difference_as_percent_of_the_mean_size": 0.0, "mean_absolute_difference_in_changes_between_members_as_percent_of_their_mean_size": 8.3}}}, {"quantity": "shift from free Hacac's C bonded to O and 2 C, in eV", "methods_and_checks": ["Plane-wave PAW DFT in VASP 6.6.1, as the difference of total energies with and without a core hole, corrected on a surface for the hole's periodic images. Each functional takes the same structure, which r²SCAN+rVV10 in our DFT code relaxed, mostly from a learned potential's proposal. Each element's binding energies are tied to one measured line, so the functionals' agreement on their size shows little, and it's their changes between members that test them. The runs have a frozen core, and on our test molecules r²SCAN's 2p shifts of Al, Si, P and S were on average 6 to 7% larger than all-electron PySCF's, by up to 0.6 eV, and some metals' were off by as large a share or more. A small shift whose initial- and final-state parts nearly cancel can be off by a larger one. A member with unlike atoms of an element gives the sort that its note names. Unless the quantity names an element, that atom can be of another element from one member to the next, as the one that binds comes first. Outside metals each face has its own zero, its vacuum level, so a change of binding energy between faces includes that of their potentials, and spectra wouldn't show it as it stands. Members can differ in their site and coverage, and their own records have the known errors."], "members": [{"member": "α-cristobalite SiO₂(101) with 4.9 Si–CH₃ per nm²", "note": "1s of C in C5H8O2, bonded to O and 2 C, and to C of the surface; counted from free Hacac's C bonded to O and 2 C (the one at 292.87 eV in r²SCAN, 1.25, 1.43 and 1.50 Å from its heavy neighbours); its sort is unchecked against measurements", "r²SCAN": -1.22, "HSE06": -1.32, "PBEsol": -1.18}, {"member": "α-cristobalite SiO₂(101) with 4.9 Si–H per nm²", "note": "1s of C in C5H9O2, bonded to H, O and 2 C; counted from free Hacac's C bonded to O and 2 C (the one at 292.87 eV in r²SCAN, 1.25, 1.43 and 1.50 Å from its heavy neighbours); its sort is unchecked against measurements", "r²SCAN": -0.89, "HSE06": -1.03, "PBEsol": -0.89}, {"member": "α-cristobalite SiO₂(101) with 2.4 OSiMe₃ and 2.4 OH per nm²", "note": "1s of C in C5H8O2, bonded to O and 2 C, and to C of the surface; counted from free Hacac's C bonded to O and 2 C (the one at 292.87 eV in r²SCAN, 1.25, 1.43 and 1.50 Å from its heavy neighbours); its sort is unchecked against measurements", "r²SCAN": -1.37, "HSE06": -1.49, "PBEsol": -1.33}], "agreement": {"margin": 0.1, "all methods": {"on_each_member's_sign": {"agree": 3, "disagree": 0}, "on_each_pair's_order": {"agree": 3, "disagree": 0}}, "HSE06 against r²SCAN": {"on_each_member's_sign": {"agree": 3, "disagree": 0}, "on_each_pair's_order": {"agree": 3, "disagree": 0}, "mean_difference": -0.12, "mean_absolute_difference_as_percent_of_the_mean_size": 10.3, "mean_absolute_difference_in_changes_between_members_as_percent_of_their_mean_size": 8.3}, "PBEsol against r²SCAN": {"on_each_member's_sign": {"agree": 3, "disagree": 0}, "on_each_pair's_order": {"agree": 3, "disagree": 0}, "mean_difference": 0.0267, "mean_absolute_difference_as_percent_of_the_mean_size": 2.3, "mean_absolute_difference_in_changes_between_members_as_percent_of_their_mean_size": 8.3}}}, {"quantity": "shift from free Hacac's O bonded to H and C, in eV", "methods_and_checks": ["Plane-wave PAW DFT in VASP 6.6.1, as the difference of total energies with and without a core hole, corrected on a surface for the hole's periodic images. Each functional takes the same structure, which r²SCAN+rVV10 in our DFT code relaxed, mostly from a learned potential's proposal. Each element's binding energies are tied to one measured line, so the functionals' agreement on their size shows little, and it's their changes between members that test them. The runs have a frozen core, and on our test molecules r²SCAN's 2p shifts of Al, Si, P and S were on average 6 to 7% larger than all-electron PySCF's, by up to 0.6 eV, and some metals' were off by as large a share or more. A small shift whose initial- and final-state parts nearly cancel can be off by a larger one. A member with unlike atoms of an element gives the sort that its note names. Unless the quantity names an element, that atom can be of another element from one member to the next, as the one that binds comes first. Outside metals each face has its own zero, its vacuum level, so a change of binding energy between faces includes that of their potentials, and spectra wouldn't show it as it stands. Members can differ in their site and coverage, and their own records have the known errors."], "members": [{"member": "α-cristobalite SiO₂(101) with 4.9 Si–CH₃ per nm²", "note": "1s of O in C5H8O2, bonded to H and C; counted from free Hacac's O bonded to H and C; its sort is unchecked against measurements", "r²SCAN": -0.93, "HSE06": -0.95, "PBEsol": -0.99}, {"member": "α-cristobalite SiO₂(101) with 4.9 Si–H per nm²", "note": "1s of O in C5H9O2, bonded to H and C; counted from free Hacac's O bonded to H and C; its sort is unchecked against measurements", "r²SCAN": -0.62, "HSE06": -0.63, "PBEsol": -0.66}, {"member": "α-cristobalite SiO₂(101) with 2.4 OSiMe₃ and 2.4 OH per nm²", "note": "1s of O in C5H8O2, bonded to H and C; counted from free Hacac's O bonded to H and C; its sort is unchecked against measurements", "r²SCAN": -1.44, "HSE06": -1.47, "PBEsol": -1.53}], "agreement": {"margin": 0.1, "all methods": {"on_each_member's_sign": {"agree": 3, "disagree": 0}, "on_each_pair's_order": {"agree": 3, "disagree": 0}}, "HSE06 against r²SCAN": {"on_each_member's_sign": {"agree": 3, "disagree": 0}, "on_each_pair's_order": {"agree": 3, "disagree": 0}, "mean_difference": -0.02, "mean_absolute_difference_as_percent_of_the_mean_size": 2.0, "mean_absolute_difference_in_changes_between_members_as_percent_of_their_mean_size": 2.4}, "PBEsol against r²SCAN": {"on_each_member's_sign": {"agree": 3, "disagree": 0}, "on_each_pair's_order": {"agree": 3, "disagree": 0}, "mean_difference": -0.0633, "mean_absolute_difference_as_percent_of_the_mean_size": 6.4, "mean_absolute_difference_in_changes_between_members_as_percent_of_their_mean_size": 6.1}}}, {"quantity": "shift from free Hacac's C bonded to 3 H and C, in eV", "methods_and_checks": ["Plane-wave PAW DFT in VASP 6.6.1, as the difference of total energies with and without a core hole, corrected on a surface for the hole's periodic images. Each functional takes the same structure, which r²SCAN+rVV10 in our DFT code relaxed, mostly from a learned potential's proposal. Each element's binding energies are tied to one measured line, so the functionals' agreement on their size shows little, and it's their changes between members that test them. The runs have a frozen core, and on our test molecules r²SCAN's 2p shifts of Al, Si, P and S were on average 6 to 7% larger than all-electron PySCF's, by up to 0.6 eV, and some metals' were off by as large a share or more. A small shift whose initial- and final-state parts nearly cancel can be off by a larger one. A member with unlike atoms of an element gives the sort that its note names. Unless the quantity names an element, that atom can be of another element from one member to the next, as the one that binds comes first. Outside metals each face has its own zero, its vacuum level, so a change of binding energy between faces includes that of their potentials, and spectra wouldn't show it as it stands. Members can differ in their site and coverage, and their own records have the known errors."], "members": [{"member": "α-cristobalite SiO₂(101) with 4.9 Si–CH₃ per nm²", "note": "1s of C in C5H8O2, bonded to 3 H and C; counted from free Hacac's C bonded to 3 H and C (the one at 290.88 eV in r²SCAN, 1.50 Å from its heavy neighbour); its sort is unchecked against measurements. Of its like atoms that share a line, only the one with the hole gives the shift. They differ in the gas, so a step to another member can include a change of atom.", "r²SCAN": -1.4, "HSE06": -1.44, "PBEsol": -1.43}, {"member": "α-cristobalite SiO₂(101) with 4.9 Si–H per nm²", "note": "1s of C in C5H9O2, bonded to 3 H and C; counted from free Hacac's C bonded to 3 H and C (the one at 290.88 eV in r²SCAN, 1.50 Å from its heavy neighbour); its sort is unchecked against measurements. Of its like atoms that share a line, only the one with the hole gives the shift. They differ in the gas, so a step to another member can include a change of atom.", "r²SCAN": -0.86, "HSE06": -0.91, "PBEsol": -0.89}, {"member": "α-cristobalite SiO₂(101) with 2.4 OSiMe₃ and 2.4 OH per nm²", "note": "1s of C in C5H8O2, bonded to 3 H and C; counted from free Hacac's C bonded to 3 H and C (the one at 291.21 eV in r²SCAN, 1.49 Å from its heavy neighbour); its sort is unchecked against measurements. Of its like atoms that share a line, only the one with the hole gives the shift. They differ in the gas, so a step to another member can include a change of atom.", "r²SCAN": -1.82, "HSE06": -1.84, "PBEsol": -1.87}], "agreement": {"margin": 0.1, "all methods": {"on_each_member's_sign": {"agree": 3, "disagree": 0}, "on_each_pair's_order": {"agree": 3, "disagree": 0}}, "HSE06 against r²SCAN": {"on_each_member's_sign": {"agree": 3, "disagree": 0}, "on_each_pair's_order": {"agree": 3, "disagree": 0}, "mean_difference": -0.0367, "mean_absolute_difference_as_percent_of_the_mean_size": 2.7, "mean_absolute_difference_in_changes_between_members_as_percent_of_their_mean_size": 3.1}, "PBEsol against r²SCAN": {"on_each_member's_sign": {"agree": 3, "disagree": 0}, "on_each_pair's_order": {"agree": 3, "disagree": 0}, "mean_difference": -0.0367, "mean_absolute_difference_as_percent_of_the_mean_size": 2.7, "mean_absolute_difference_in_changes_between_members_as_percent_of_their_mean_size": 2.1}}}, {"quantity": "shift from free Hacac's C bonded to H and 2 C, in eV", "methods_and_checks": ["Plane-wave PAW DFT in VASP 6.6.1, as the difference of total energies with and without a core hole, corrected on a surface for the hole's periodic images. Each functional takes the same structure, which r²SCAN+rVV10 in our DFT code relaxed, mostly from a learned potential's proposal. Each element's binding energies are tied to one measured line, so the functionals' agreement on their size shows little, and it's their changes between members that test them. The runs have a frozen core, and on our test molecules r²SCAN's 2p shifts of Al, Si, P and S were on average 6 to 7% larger than all-electron PySCF's, by up to 0.6 eV, and some metals' were off by as large a share or more. A small shift whose initial- and final-state parts nearly cancel can be off by a larger one. A member with unlike atoms of an element gives the sort that its note names. Unless the quantity names an element, that atom can be of another element from one member to the next, as the one that binds comes first. Outside metals each face has its own zero, its vacuum level, so a change of binding energy between faces includes that of their potentials, and spectra wouldn't show it as it stands. Members can differ in their site and coverage, and their own records have the known errors."], "members": [{"member": "α-cristobalite SiO₂(101) with 4.9 Si–CH₃ per nm²", "note": "1s of C in C5H8O2, bonded to H and 2 C; counted from free Hacac's C bonded to H and 2 C; its sort is unchecked against measurements", "r²SCAN": -1.42, "HSE06": -1.39, "PBEsol": -1.45}, {"member": "α-cristobalite SiO₂(101) with 4.9 Si–H per nm²", "note": "1s of C in C5H9O2, bonded to H and 2 C; counted from free Hacac's C bonded to H and 2 C; its sort is unchecked against measurements", "r²SCAN": -0.97, "HSE06": -0.94, "PBEsol": -1.0}, {"member": "α-cristobalite SiO₂(101) with 2.4 OSiMe₃ and 2.4 OH per nm²", "note": "1s of C in C5H8O2, bonded to H and 2 C; counted from free Hacac's C bonded to H and 2 C; its sort is unchecked against measurements", "r²SCAN": -1.75, "HSE06": -1.73, "PBEsol": -1.78}], "agreement": {"margin": 0.1, "all methods": {"on_each_member's_sign": {"agree": 3, "disagree": 0}, "on_each_pair's_order": {"agree": 3, "disagree": 0}}, "HSE06 against r²SCAN": {"on_each_member's_sign": {"agree": 3, "disagree": 0}, "on_each_pair's_order": {"agree": 3, "disagree": 0}, "mean_difference": 0.0267, "mean_absolute_difference_as_percent_of_the_mean_size": 1.9, "mean_absolute_difference_in_changes_between_members_as_percent_of_their_mean_size": 1.3}, "PBEsol against r²SCAN": {"on_each_member's_sign": {"agree": 3, "disagree": 0}, "on_each_pair's_order": {"agree": 3, "disagree": 0}, "mean_difference": -0.03, "mean_absolute_difference_as_percent_of_the_mean_size": 2.2, "mean_absolute_difference_in_changes_between_members_as_percent_of_their_mean_size": 0.0}}}, {"quantity": "shift from the substrate's own line, of a surface atom that the species has changed, in eV", "methods_and_checks": ["Plane-wave PAW DFT in VASP 6.6.1, as the difference of total energies with and without a core hole, corrected on a surface for the hole's periodic images. Each functional takes the same structure, which r²SCAN+rVV10 in our DFT code relaxed, mostly from a learned potential's proposal. Each element's binding energies are tied to one measured line, so the functionals' agreement on their size shows little, and it's their changes between members that test them. The runs have a frozen core, and on our test molecules r²SCAN's 2p shifts of Al, Si, P and S were on average 6 to 7% larger than all-electron PySCF's, by up to 0.6 eV, and some metals' were off by as large a share or more. A small shift whose initial- and final-state parts nearly cancel can be off by a larger one. A member with unlike atoms of an element gives the sort that its note names. Unless the quantity names an element, that atom can be of another element from one member to the next, as the one that binds comes first. Outside metals each face has its own zero, its vacuum level, so a change of binding energy between faces includes that of their potentials, and spectra wouldn't show it as it stands. Members can differ in their site and coverage, and their own records have the known errors."], "members": [{"member": "α-cristobalite SiO₂(101) with 4.9 Si–CH₃ per nm²", "note": "2p3/2 of surface Si bonded to 3 O, and to O of the species; its sort is unchecked against measurements", "r²SCAN": 0.1, "HSE06": 0.12, "PBEsol": 0.11}, {"member": "α-cristobalite SiO₂(101) with 4.9 Si–H per nm²", "note": "2p3/2 of surface Si bonded to 3 O, and to O of the species; its sort is unchecked against measurements", "r²SCAN": -0.21, "HSE06": -0.18, "PBEsol": -0.19}, {"member": "α-cristobalite SiO₂(101) with 2.4 OSiMe₃ and 2.4 OH per nm²", "note": "2p3/2 of surface Si bonded to O and 2 C, and to O of the species; its sort is unchecked against measurements", "r²SCAN": -1.49, "HSE06": -1.49, "PBEsol": -1.34}], "agreement": {"margin": 0.1, "all methods": {"on_each_member's_sign": {"agree": 2, "disagree": 0, "too_close_to_tell": 1}, "on_each_pair's_order": {"agree": 3, "disagree": 0}}, "HSE06 against r²SCAN": {"on_each_member's_sign": {"agree": 2, "disagree": 0, "too_close_to_tell": 1}, "on_each_pair's_order": {"agree": 3, "disagree": 0}, "mean_difference": 0.0167, "mean_absolute_difference_as_percent_of_the_mean_size": 2.8, "mean_absolute_difference_in_changes_between_members_as_percent_of_their_mean_size": 1.9}, "PBEsol against r²SCAN": {"on_each_member's_sign": {"agree": 2, "disagree": 0, "too_close_to_tell": 1}, "on_each_pair's_order": {"agree": 3, "disagree": 0}, "mean_difference": 0.06, "mean_absolute_difference_as_percent_of_the_mean_size": 10.0, "mean_absolute_difference_in_changes_between_members_as_percent_of_their_mean_size": 8.8}}}]}